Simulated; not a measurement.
{"formula": "Au2(Se2O5)(SeO3)2", "space_group": "C2/c", "property": "point defect", "of": {"defect": "Au vacancy", "site": ["Au", "4c", 0.25, 0.25, 0]}, "method": {"name": "HSE06 supercell at one k-point, with the atoms held where r²SCAN left them after a search in PBEsol, and corrected for its size", "program": "VASP 6.6.1, with our DFT code for the band gap and the permittivities, and pydefect 0.10.1 for the correction", "known_error": "This sort of defect wasn't checked systematically, but donors' levels deeper than 0.1 eV were 0.3 eV from measured ones on average, and anion vacancies' 0.5 eV; it binds localised holes less deeply than our study in r²SCAN, by up to 2 eV in the widest gaps."}, "notes": ["The remaining notes are on the crystal's structure and ground state.", "In our tests on compounds of Rh, Ir, Pd, Pt or Au with oxygen or a halogen, the gap in r²SCAN was typically 30 to 50% narrower than HSE06's, which may itself be too wide."], "caution": "Some of these results are doubtful; see the notes after them.", "values": {"stable_charges": null, "transition_levels": null}, "structure": {"cell": {"a": 20.503, "b": 4.189, "c": 13.412, "beta": 115.25}, "sites": [["Au", "4a", 0, 0, 0], ["Au", "4c", 0.25, 0.25, 0], ["Se", "8f", 0.0757, 0.2509, 0.2486], ["Se", "8f", 0.1675, 0.2377, 0.5877], ["O", "4e", 0, 0.0173, 0.25], ["O", "8f", 0.0342, 0.3575, 0.1096], ["O", "8f", 0.0966, 0.0102, 0.499], ["O", "8f", 0.1285, 0.0451, 0.7537], ["O", "8f", 0.1772, 0.4122, 0.4777], ["O", "8f", 0.2337, 0.0501, 0.1243]], "relaxed_in": "r²SCAN", "starting_structure": "a measured one from the Crystallography Open Database"}, "ground_state": {"method": "r²SCAN", "program": "our DFT code", "energy_above_hull_meV_per_atom": 0, "magnetic_order": "none"}, "notes_on_the_results": {"notes": ["Charges from +3 to −3 were calculated, in a supercell of 102 atoms whose images lie 12.0 Å apart. There, at one mean-value k-point, away from Γ, VASP relaxed 47 defect structures with PBEsol, and then, with r²SCAN, the best at each charge that the defect held. A relaxation stops, often at its first step in the second functional, once it is predicted to gain under 4 meV more in the first or 8 meV in the second, and that gain is counted. One that runs out of steps may have up to 50 meV left. The size correction (after Kumagai and Oba) uses a static permittivity of 5.4 to 10.7 by axis. Of two sites it is on the one that is lowest at a charge of −3, by 1.02 eV in PBEsol. Its other charges were started only there, and on another site its levels may differ.", "VASP then ran HSE06 on seven of the defect's structures and on the perfect cell, with the atoms held. Those are the states that were stable in r²SCAN or might become so, and the hybrid hasn't tested any other charge. The valence-band top is the perfect cell's highest level, moved by r²SCAN's step from its k-point to the true top, and the gap of 3.0 eV is HSE06's by our DFT code. These values leave out spin–orbit coupling, which widens the ground state's gap by 0.05 eV.", "Its levels in HSE06 aren't settled, since not every run finished soundly.", "Counting from the valence-band top, the study from r²SCAN's energies, in the same gap, has (+2/+1) at 0.62 eV; (+1/−1) at 1.45 eV; (−1/−2) at 2.32 eV; (−2/−3) at 2.34 eV. That study's energy at a charge of −2 isn't plain r²SCAN's, whose self-interaction tends to spread a carrier. The trapped hole's energy is taken from its orbital, as calculated in the same structure without that carrier.", "These further numbers aren't settled. By HSE06's own states, at +2, +1, 0, −1, −2 and −3, (+2/+1) lies 0.62 eV above the valence-band top, (+1/−1) lies 1.42 eV below the conduction-band bottom, the metastable (−2/−3) lies 1.21 eV below the conduction-band bottom and (−1/−3) lies 0.56 eV below the conduction-band bottom."]}, "run_times": {"this_property": ["Our DFT code, r²SCAN single point (34 atoms, 24 k-points): 18 s on 4 vCPUs (AMD EPYC).", "Our DFT code, HSE06 single point with band energies (34 atoms, 24 k-points, bands at 3 k-points): 4.2 min on 32 vCPUs (AMD EPYC).", "Our DFT code, r²SCAN single point with band energies (34 atoms, 48 k-points, bands at 4 k-points): 16 s on 16 vCPUs (AMD EPYC).", "Our DFT code, r²SCAN DFPT Γ-point phonons, permittivity and Born charges with their ground state (34 atoms, 40 k-points, further k-points of its own for the field's response): 3.6 min on 16 vCPUs (AMD EPYC).", "pydefect, finite-size charge corrections, 70 runs: 2 to 8 s each on 4 vCPUs, summing to 3.0 min.", "Its runs, timed or not, include those on the perfect crystal, and the semilocal search for the defect's structures."]}}